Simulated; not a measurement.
{"formula": "Cs2AgYBr6", "space_group": "Fm-3m", "property": "relaxed structure and formation energy", "method": {"name": "r²SCAN+rVV10", "program": "dft"}, "notes": ["A learned potential took the relaxation's first steps, and DFT finished it. No distortion of lower symmetry was looked for, except any that an order of spins or orbitals brings, so the crystal may be unstable against one.", "The hull is built from a list of measured and predicted phases of these elements, in the same method. Most of those were relaxed by a learned potential and then loosely by DFT, which in a few left the potential's cell as it was.", "In our tests the cohesive energies of 22 transition metals missed by 0.4 eV per atom on average, and a compound carries its elements' errors in proportion.", "The formation energy is relative to bcc Cs, fcc Ag, hcp Y (ferromagnetic in r²SCAN+rVV10, unlike the real metal; the moments lower that metal by about 40 meV per Y atom) and solid Br₂.", "Our list of phases has no other structure of this formula, so none was compared.", "The relaxed crystal is itself among the listed phases, one from the Materials Project.", "r²SCAN+rVV10 puts Cu's and Ag's filled d levels too high, so such a compound's gap is typically 1 to 2 eV too narrow, and can close."], "structure": {"cell": {"a": 11.155}, "sites": [["Cs", "8c", 0.25, 0.25, 0.25], ["Ag", "4a", 0, 0, 0], ["Y", "4b", 0.5, 0.5, 0.5], ["Br", "24e", 0.2518, 0, 0]], "relaxed_in": "r²SCAN+rVV10", "before_relaxation": {"source": "a calculated one from the Materials Project", "space_group": "Fm-3m", "cell": {"a": 11.405}, "sites": [["Cs", "8c", 0.25, 0.25, 0.25], ["Ag", "4a", 0, 0, 0], ["Y", "4b", 0.5, 0.5, 0.5], ["Br", "24e", 0.2539, 0, 0]]}}, "values": {"formation_energy_eV_per_atom": -1.823, "energy_above_hull_meV_per_atom": 0, "cohesive_energy_eV_per_atom": 3.62, "band_gap_eV": 3.91, "gap_is_direct": false, "least_direct_gap_eV": 4.17, "density_g_per_cm3": 4.51, "volume_Å3_per_atom": 34.7, "magnetic_order": "none", "dimensions_of_bonding": 3, "is_polar": false, "nearest_neighbours_Å": {"Y–Br": 2.77, "Ag–Br": 2.81, "Cs–Br": 3.94}, "neighbours": {"Cs": "12 Br at 3.94 Å [CsBr₁₂ cuboctahedron]", "Ag": "6 Br at 2.81 Å [AgBr₆ octahedron]", "Y": "6 Br at 2.77 Å [YBr₆ octahedron]", "Br": "1 Y at 2.77 Å, 1 Ag at 2.81 Å and 4 Cs at 3.94 Å"}, "lowest_mixture_of_other_formulas": [{"formula": "Cs3Y2Br9", "space_group": "R-3c", "share_of_atoms": 0.467, "formation_energy_eV_per_atom": -2.172, "structure_is_from": "the Materials Project"}, {"formula": "Cs3YBr6", "space_group": "P4_2/m", "share_of_atoms": 0.333, "formation_energy_eV_per_atom": -2.163, "structure_is_by_analogy": true}, {"formula": "AgBr", "space_group": "Fm-3m", "share_of_atoms": 0.2, "formation_energy_eV_per_atom": -0.436, "structure_is_from": "the Materials Project"}], "energy_above_that_mixture_meV_per_atom": -1}, "notes_on_the_results": {"notes": ["Through its 6 Br, Ag shares corners with 6 Y. Through its 6 Br, Y shares corners with 6 Ag. That count leaves out Cs.", "No moments survive from a start with parallel spins.", "The band gap is indirect, from L to X. The least direct gap lies at L."], "on_the_method": {"known_error": "On compounds with a large volume per atom in our tests, it missed measured formation enthalpies by 0.06 eV per atom and volumes by 1.7% on average. Its competing phases and elements may have used any of our builds. Put on one zero, their energies agreed within 0.13 meV per atom in nine of ten, but about one magnetic run in fifty ended in another state."}}, "run_times": {"relaxation_and_ground_state": ["r²SCAN+rVV10 single point, 2 runs (10 atoms): 12 s (3×3×3 k-mesh, spin-polarised) and 12 s (5×5×5 k-mesh) on 4 vCPUs (Intel Xeon).", "r²SCAN+rVV10 relaxation (10 atoms, 3×3×3 k-mesh, 5 steps): 18 s on 4 vCPUs (Intel Xeon).", "r²SCAN+rVV10 single point with band energies, 2 runs (10 atoms, 3×3×3 k-mesh): 9 s (bands at 8 k-points) and 14 s (bands at 21 k-points) on 4 vCPUs (Intel Xeon).", "Together these used 4.3 vCPU-minutes."]}}